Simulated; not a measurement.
{"formula": "Rh2Pd2Pt3", "space_group": "C2/m", "property": "relaxed structure and formation energy", "method": {"name": "r²SCAN", "program": "dft", "known_error": "On alloys and other crystals with few anions or none in our tests, it missed measured formation enthalpies by 0.05 eV per atom and volumes by 1.5% on average. Its competing phases and elements may have used any of our builds. Put on one zero, their energies agreed within 0.13 meV per atom in nine of ten, but about one magnetic run in fifty ended in another state."}, "notes": ["A learned potential took the relaxation's first steps, and DFT finished it. No distortion of lower symmetry was looked for, except any that an order of spins or orbitals brings, so the crystal may be unstable against one.", "The values with spin–orbit coupling rest on a further run, with no atom moved and the spins started along c. All the others leave it out.", "The hull is built from a list of measured and predicted phases of these elements, in the same method. Most of those were relaxed by a learned potential and then loosely by DFT, which in a few left the potential's cell as it was.", "In our tests the cohesive energies of 22 transition metals missed by 0.4 eV per atom on average, and a compound carries its elements' errors in proportion.", "The states at the Fermi level are averaged over about 0.1 eV.", "A label such as Pt1 counts that element's sites, in the structure's order.", "The formation energy is relative to fcc Rh, fcc Pd (ferromagnetic in r²SCAN, unlike the real metal; the moments lower that metal by about 10 meV per Pd atom) and fcc Pt.", "Our list of phases has no other structure of this formula, so none was compared.", "The magnetic orders were compared without spin–orbit coupling, which is strong on Rh, and can change which is lowest.", "r²SCAN can give a metal moments that are too large, or that the real one lacks, and can choose the wrong order."], "values": {"formation_energy_eV_per_atom": -0.009, "energy_above_hull_meV_per_atom": 25, "cohesive_energy_eV_per_atom": 5.17, "band_gap_eV": 0.0, "states_at_fermi_level_per_eV_per_atom": 1.28, "unenhanced_sommerfeld_coefficient_mJ_per_K2_per_mol_of_atoms": 3.01, "density_g_per_cm3": 16.08, "volume_Å3_per_atom": 14.81, "magnetic_order": "ferromagnetic", "kind_of_order_is_decided_in_this_method": true, "net_moment_μB_per_formula_unit": 3.74, "formation_energy_with_spin_orbit_eV_per_atom": -0.013, "band_gap_with_spin_orbit_eV": 0.0, "states_at_fermi_level_with_spin_orbit_per_eV_per_atom": 1.33, "dimensions_of_bonding": 3, "is_polar": false, "nearest_neighbours_Å": {"Rh–Pt": 2.71, "Rh–Pd": 2.73, "Pd–Pt": 2.75}, "neighbours": {"Rh": "6 Pt (2 at 2.71, 3 at 2.76 and 1 at 2.79 Å), 3 Pd (1 at 2.73 and 2 at 2.75 Å) and 3 Rh (2 at 2.73 and 1 at 2.75 Å) [cuboctahedron]", "Pd": "3 Rh (1 at 2.73 and 2 at 2.75 Å), 7 Pt at 2.75 to 2.80 Å and 2 Pd at 2.78 Å [cuboctahedron]", "Pt1": "6 Pd (4 at 2.75 and 2 at 2.79 Å), 4 Pt at 2.77 Å and 2 Rh at 2.79 Å [cuboctahedron]", "Pt2": "5 Rh (2 at 2.71 and 3 at 2.76 Å), 3 Pt (1 at 2.71 and 2 at 2.77 Å) and 4 Pd (1 at 2.76, 2 at 2.77 and 1 at 2.80 Å) [cuboctahedron]"}, "lowest_mixture_of_other_formulas": [{"formula": "PdPt", "space_group": "R-3m", "share_of_atoms": 0.571, "formation_energy_eV_per_atom": -0.04, "structure_is_from": "the Materials Project"}, {"formula": "Rh3Pt", "space_group": "I4/mmm", "share_of_atoms": 0.286, "formation_energy_eV_per_atom": -0.023, "structure_is_from": "the Materials Project"}, {"formula": "RhPt", "space_group": "I4_1/amd", "share_of_atoms": 0.143, "formation_energy_eV_per_atom": -0.029, "structure_is_from": "Alexandria"}], "energy_above_that_mixture_meV_per_atom": 25}, "structure": {"cell": {"a": 8.756, "b": 3.874, "c": 6.175, "beta": 98.06}, "sites": [["Rh", "4i", 0.1435, 0, 0.4331], ["Pd", "4i", 0.2877, 0, 0.8549], ["Pt", "2a", 0, 0, 0], ["Pt", "4i", 0.4282, 0, 0.2904]], "relaxed_in": "r²SCAN", "before_relaxation": {"source": "a calculated one from the Alexandria database", "space_group": "C2/m", "cell": {"a": 8.792, "b": 3.923, "c": 6.195, "beta": 97.86}, "sites": [["Rh", "4i", 0.1418, 0, 0.4331], ["Pd", "4i", 0.2871, 0, 0.8539], ["Pt", "2a", 0, 0, 0], ["Pt", "4i", 0.4274, 0, 0.2892]]}}, "run_times": {"relaxation_and_ground_state": ["The learned potential PET-MAD, first guess at the structure, which DFT may not use (7 atoms): 14 s on 4 vCPUs (AMD EPYC).", "r²SCAN single point, 15 runs (7 atoms): from 12 s (100 k-points, spin-polarised) to 40 s (320 k-points, spin-polarised, light settings) on 4 vCPUs (AMD EPYC), summing to 6.0 min.", "r²SCAN single point, 27 runs (spin-polarised): from 11 s (14 atoms, 160 k-points, light settings) to 45 s (28 atoms, 96 k-points, light settings) on 16 vCPUs (AMD EPYC), summing to 7.9 min.", "r²SCAN relaxation, 3 runs (7 atoms): from 13 s (400 k-points, 6 steps) to 21 s (400 k-points, spin-polarised, 5 steps) on 16 vCPUs (AMD EPYC), summing to 49 s.", "r²SCAN single point with band energies (7 atoms, 864 k-points, bands at 593 k-points, spin-polarised): 24 s on 16 vCPUs (AMD EPYC).", "r²SCAN single point with density of states (7 atoms, 240 k-points, 1,920-point k-mesh for the density of states, spin-polarised): 19 s on 16 vCPUs (AMD EPYC).", "r²SCAN+SOC single point with density of states (7 atoms, 240 k-points, 1,920-point k-mesh for the density of states): 54 s on 16 vCPUs (AMD EPYC).", "Together these used 3.2 vCPU-hours."]}}